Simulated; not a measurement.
{"formula": "LiCa2CeTe4", "space_group": "P2/m", "property": "electric field gradients and quadrupole couplings", "method": {"name": "r²SCAN+rVV10", "program": "dft", "known_error": "In our tests on 74 crystals, none a known magnet or with a U, 83 quadrupole couplings lay typically 10% from the measured ones, but small ones can be far off, and in four salts with nearly degenerate d orbitals Fe's Mössbauer splittings were mostly 1.6 to 3 times too large."}, "notes": ["The gradients are for atoms at rest. Vzz is the tensor's principal value of largest size. A coupling is the size of eQVzz/h, for the isotope's tabulated quadrupole moment Q (Stone, IAEA, INDC(NDS)-0833, 2021). A site's number counts its element's sites in the structure's order.", "Spin–orbit coupling is left out, which can move the gradients at and beside Ce and Te. In our tests it moved some heavy elements' by next to nothing, and Bi's in Bi₂Se₃ by over half.", "The gradients are those of the magnetic state, whose order, uneven filling of the orbitals or slight distortion can give a site a gradient or an asymmetry that the structure's symmetry forbids. Where it makes a site's atoms differ, the largest is given. An NQR line leaves out the hyperfine field of that order, which would split it.", "The remaining notes are on the crystal's structure and ground state.", "r²SCAN leaves the 4f electron of trivalent Ce at the Fermi level, which can make an insulator a metal. A partly filled 4f shell has several states in r²SCAN, and a calculation can end in one that is up to 0.1 eV per atom above the lowest.", "Beside the open 4f shell of trivalent Ce, Eu or Yb, the gap in r²SCAN+rVV10 usually opens at the 4f levels, and was 4 to 8 times too narrow in our tests on five oxides.", "With spin–orbit coupling a gap in r²SCAN+rVV10 is usually too narrow, so it needn't be nearer the real one than the gap without.", "r²SCAN+rVV10 can choose the wrong magnetic order, or give one to a crystal that really has none."], "structure": {"cell": {"a": 7.678, "b": 4.503, "c": 7.734, "beta": 109}, "sites": [["Li", "1a", 0, 0, 0], ["Ca", "1f", 0, 0.5, 0.5], ["Ca", "1g", 0.5, 0, 0.5], ["Ce", "1e", 0.5, 0.5, 0], ["Te", "2m", 0.244, 0, 0.7522], ["Te", "2n", 0.2467, 0.5, 0.2472]], "relaxed_in": "r²SCAN+rVV10", "starting_structure": "a calculated one from the Alexandria database"}, "values": {"sites": {"Li": {"Vzz_1e21_V_per_m2": 0.018, "asymmetry": 0.26, "Vzz_axis": "towards a neighbouring Te", "isotope": "7Li", "quadrupole_coupling_size_MHz": 0.017, "highest_NQR_line_MHz": 0.009}, "Ca1": {"Vzz_1e21_V_per_m2": -0.94, "asymmetry": 0.04, "isotope": "43Ca", "quadrupole_coupling_size_MHz": 0.931, "highest_NQR_line_MHz": 0.199}, "Ca2": {"Vzz_1e21_V_per_m2": 0.51, "asymmetry": 0.05, "isotope": "43Ca", "quadrupole_coupling_size_MHz": 0.501, "highest_NQR_line_MHz": 0.107}, "Ce": {"Vzz_1e21_V_per_m2": null}, "Te1": {"Vzz_1e21_V_per_m2": -2.63, "asymmetry": 0.09}, "Te2": {"Vzz_1e21_V_per_m2": -0.72, "asymmetry": 0.03}}}, "ground_state": {"method": "r²SCAN+rVV10", "program": "dft", "energy_above_hull_meV_per_atom": 28, "magnetic_order": "antiferromagnetic"}, "notes_on_the_results": {"notes": ["In 10²¹ V/m², Vzz comes out as −4.87 (asymmetry 0.06) at Ce. That isn't given as a value, since the f shell may be partly filled, and this calculation can't be relied on for which of its orbitals are filled."]}, "run_times": {"this_property": ["r²SCAN+rVV10 single point with electric field gradients (16 atoms, 72 k-points, spin-polarised): 98 s on 16 vCPUs (Intel Xeon)."]}}